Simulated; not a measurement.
{"formula": "Cd3ZnSe4", "space_group": "P-43m", "property": "point defect", "of": {"defect": "interstitial Cd"}, "method": {"name": "HSE06 supercell at one k-point, with the atoms held where r²SCAN+rVV10 left them after a search in PBEsol, and corrected for its size", "program": "VASP 6.6.1, with our DFT code for the band gap and the permittivities, and pydefect 0.10.1 for the correction", "known_error": "This sort of defect wasn't checked systematically, but donors' levels deeper than 0.1 eV were 0.3 eV from measured ones on average, and anion vacancies' 0.5 eV."}, "notes": ["Charges from +2 to 0 were calculated, in a supercell of 48 atoms whose images lie 10.4 Å apart. There, at one mean-value k-point, away from Γ, VASP relaxed seven defect structures with PBEsol, and then, with r²SCAN+rVV10, the best at each charge that the defect held. A relaxation stops, often at its first step in the second functional, once it is predicted to gain under 4 meV more in the first or 8 meV in the second, and that gain is counted. One that runs out of steps may have up to 50 meV left. The size correction (after Kumagai and Oba) uses a static permittivity of 9.8.", "Only its likeliest places were calculated, so a lower one may have been missed. Only the nearest neighbours are listed, so longer bonds may be left out.", "A shallow level's depth isn't the hybrid's own, since the model takes its mass and permittivity from the study in r²SCAN.", "The remaining notes are on the crystal's structure and ground state.", "The gap in r²SCAN+rVV10 is typically 20 to 30% too narrow, by our tests."], "caution": "Some of these results are doubtful; see the notes after them.", "structure": {"cell": {"a": 5.984}, "sites": [["Cd", "3c", 0, 0.5, 0.5], ["Zn", "1a", 0, 0, 0], ["Se", "4e", 0.2376, 0.2376, 0.2376]], "relaxed_in": "r²SCAN+rVV10", "starting_structure": "a calculated one from the Materials Project"}, "values": {"host_band_gap_eV": 1.7, "stable_charges": [2, 1, 0], "further_charges_may_be_stable": true, "transition_levels": [{"charges": "+2/+1", "above_valence_band_eV": 1.63, "below_conduction_band_eV": 0.07, "kind": "shallow donor"}, {"charges": "+1/0", "above_valence_band_eV": 1.68, "below_conduction_band_eV": 0.02, "kind": "shallow donor"}]}, "ground_state": {"method": "r²SCAN+rVV10", "program": "our DFT code", "energy_above_hull_meV_per_atom": 9, "magnetic_order": "none"}, "notes_on_the_results": {"notes": ["VASP then ran HSE06 on three of the defect's structures and on the perfect cell, with the atoms held. Those are the states that were stable in r²SCAN or might become so, and the hybrid hasn't tested any other charge. The valence-band top is the perfect cell's highest level, moved by r²SCAN's step from its k-point to the true top, and the gap of 1.7 eV is HSE06's by our DFT code.", "As the Fermi level rises through the gap, the defect's charge goes from +2 to +1, then 0. (+2/+1) is shallow: no deeper state of its electron was found, and a hydrogen-like model with a calculated band mass of 0.12 free-electron masses binds it by roughly 0.065 eV. (+1/0) is shallow: no deeper state of its electron was found, and a hydrogen-like model with a calculated band mass of 0.12 free-electron masses binds it by roughly 0.016 eV. No negative state was found to be stable in the gap.", "Counting from the valence-band top, the study from r²SCAN+rVV10's energies, in the same gap, has (+2/0) at 1.60 eV.", "At a charge of +2, it has 4 Se at 2.63 Å, 2 Zn at 3.13 Å and 4 Cd at 3.16 Å.", "No run was made at a negative charge, since the search stops where PBEsol shows no level of the defect's own for more electrons, so such a state isn't ruled out."]}, "run_times": {"this_property": ["Our DFT code, r²SCAN single point, 2 runs (8 atoms): 8 s (54 k-points) and 8 s (256 k-points) on 4 vCPUs (AMD EPYC).", "Our DFT code, r²SCAN single point with band energies, 3 runs (8 atoms): from 5 s (5×5×5 k-mesh, bands at 4 k-points) to 9 s (54 k-points, bands at 19 k-points) on 4 vCPUs (AMD EPYC), summing to 21 s.", "Our DFT code, HSE06 single point (8 atoms, 5×5×5 k-mesh): 32 s on 16 vCPUs (AMD EPYC).", "Our DFT code, r²SCAN DFPT Γ-point phonons, permittivity and Born charges with their ground state (8 atoms, 108 k-points, 500-point k-mesh for the density and further k-points of its own for the field's response): 44 s on 16 vCPUs (AMD EPYC).", "pydefect, finite-size charge corrections, 9 runs: 2 to 3 s each on 4 vCPUs, summing to 25 s.", "Its runs, timed or not, include those on the perfect crystal, and the semilocal search for the defect's structures."]}}